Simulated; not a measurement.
{"material": "amorphous Fe₈₂P₁₈", "nominal_atomic_percent": {"Fe": 82.0, "P": 18.0}, "how_its_cells_were_made": "The learned potential PET-OMat-S 1.0 cooled 4 melts of about 100 atoms (starting temperature 1500 to 1700 K) at 17 to 19 K/ps, with its pressure corrected to DFT's, to 45% of their starting temperature, and then to 300 K in a few ps. VASP, in r²SCAN at one k-point, with collinear spin from a ferromagnetic start, then relaxed each glass's atoms and volume at 0 K. So fast a quench leaves more disorder than a real glass has, and the composition may really crystallise or unmix.", "cell": "Number 3 of 4. One cell's values scatter about the glass's.", "atoms_in_the_cell": {"Fe": 82, "P": 18}, "structure": {"method": "A learned potential's quench, relaxed in r²SCAN by VASP.", "cubic_cell_side_angstrom": 10.597, "positions_angstrom": {"Fe": [[8.09, 4.65, 6.95], [6.27, 5.5, 0.69], [10.31, 0.29, 1.82], [1.14, 9.1, 0.69], [2.18, 1.92, 7.1], [8.09, 0.52, 5.46], [3.07, 3.92, 8.72], [10.41, 7.02, 4.32], [3.0, 2.82, 3.39], [9.15, 8.69, 0.62], [2.77, 4.62, 6.28], [6.66, 8.07, 1.77], [8.51, 5.52, 4.44], [4.0, 2.5, 5.66], [0.66, 2.3, 9.41], [0.17, 2.81, 2.16], [0.99, 9.16, 3.69], [6.82, 10.31, 3.69], [3.13, 9.63, 9.86], [6.63, 0.03, 7.77], [2.33, 7.3, 10.03], [9.04, 9.35, 3.1], [10.48, 7.97, 6.75], [4.87, 3.71, 2.0], [1.88, 6.78, 1.69], [1.9, 7.14, 5.88], [6.35, 5.97, 3.34], [4.92, 2.92, 10.3], [10.57, 5.24, 6.24], [8.93, 2.91, 4.95], [1.09, 10.04, 6.2], [5.82, 9.39, 5.76], [8.51, 1.45, 3.01], [1.14, 6.17, 8.21], [3.58, 5.18, 0.13], [8.91, 4.71, 0.49], [7.44, 2.31, 7.09], [3.55, 8.75, 1.69], [2.52, 2.75, 0.72], [6.24, 6.75, 6.01], [5.76, 9.67, 10.54], [9.16, 6.55, 8.53], [3.91, 0.83, 1.04], [4.85, 7.37, 10.42], [7.79, 10.45, 1.2], [9.74, 0.16, 10.05], [6.19, 1.56, 1.78], [10.51, 0.86, 4.41], [3.01, 1.53, 9.29], [2.04, 0.61, 2.64], [4.8, 4.31, 4.34], [3.13, 9.27, 4.95], [1.99, 5.26, 4.06], [6.69, 6.51, 8.49], [8.88, 2.21, 0.64], [8.49, 6.63, 2.21], [10.38, 6.66, 10.58], [4.4, 0.51, 3.82], [4.06, 6.36, 5.06], [9.33, 10.56, 7.57], [7.25, 3.84, 9.1], [1.07, 4.61, 10.41], [6.96, 1.29, 9.82], [7.73, 8.99, 9.37], [7.89, 8.65, 6.97], [5.06, 2.33, 7.89], [3.79, 6.33, 7.97], [1.16, 2.97, 5.17], [2.35, 8.55, 7.81], [1.24, 0.08, 8.49], [3.77, 10.58, 7.06], [7.76, 3.89, 2.72], [5.33, 8.64, 8.31], [10.56, 5.35, 2.19], [9.73, 4.29, 8.83], [5.1, 8.22, 3.77], [5.39, 4.53, 6.87], [0.14, 8.6, 9.04], [7.65, 8.01, 4.47], [6.32, 2.27, 4.09], [4.27, 6.3, 2.23], [10.14, 2.17, 6.94]], "P": [[9.63, 9.43, 5.3], [7.89, 6.9, 10.51], [5.18, 4.91, 9.14], [4.17, 8.06, 6.52], [5.75, 1.01, 5.88], [8.68, 6.68, 6.29], [2.36, 0.94, 4.94], [1.06, 3.84, 7.69], [4.87, 0.45, 9.19], [6.94, 3.34, 0.7], [1.52, 0.7, 0.29], [10.49, 7.76, 2.12], [2.73, 7.5, 3.62], [2.26, 4.57, 1.92], [6.89, 4.2, 5.09], [10.4, 4.4, 4.11], [5.39, 9.98, 2.09], [8.93, 2.06, 8.89]]}}, "density": {"method": "The volume that VASP's r²SCAN gave after the learned potential's quench.", "known_error": "Against 31 measured amorphous metals it was 3% high on average, and its root-mean-square error in a change was 9%.", "g_per_cm3": 7.17}}